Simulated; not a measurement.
{"series": "added Br, on bare Si₀.₅Ge₀.₅(100), with buckled dimers (p(2×2))", "what_changes": "the coverage", "about": "These values are gathered from the members' own records, and the series may have further members that aren't given here. A pair of members is compared in the methods that have both. The methods disagree on it if two put it in opposite orders, each by more than any stated margin, and it's otherwise too close to tell if one is within that margin. Signs are counted likewise. A percentage is null where the mean size is within the margin. Agreement between methods doesn't show that they're right.", "quantities": [{"quantity": "the mean energy of 1/2 Br₂(g) → Br(surface), in eV", "methods_and_checks": ["r²SCAN+rVV10, on the lowest structures that a search on learned potentials and DFT's relaxations found. A mean or a change counts from the starting surface. RPBE, rev-vdW-DF2 and HSE06 are single points on the r²SCAN+rVV10 structures and lattice, and of those only rev-vdW-DF2 has dispersion. The cell keeps the untreated lattice, so a modified layer can be strained. Energies have no zero-point, thermal or spin–orbit terms, and none is a barrier. Against measurements, r²SCAN+rVV10 overbound atoms on metals by a mean 12% of their bonds (28% for halogens), where RPBE erred by 5%, and its shifts of levels were off by 38%. Both missed our marks. No binding energy was checked on a semiconductor."], "members": [{"member": "1.6 per nm², or 1/4 for each (1×1) cell of the unreconstructed face", "note": "The added atoms lie on the surface, and break none of its back bonds.", "r²SCAN+rVV10": -2.21, "RPBE": -1.73, "rev-vdW-DF2": -1.99, "HSE06": -2.01}, {"member": "3.3 per nm², or 1/2 for each (1×1) cell of the unreconstructed face", "note": "The added atoms lie on the surface, and break none of its back bonds.", "r²SCAN+rVV10": -2.26, "RPBE": -1.78, "rev-vdW-DF2": -2.04, "HSE06": -2.07}, {"member": "4.9 per nm², or 3/4 for each (1×1) cell of the unreconstructed face", "note": "The added atoms lie on the surface, and break none of its back bonds.", "r²SCAN+rVV10": -2.21, "RPBE": -1.69, "rev-vdW-DF2": -1.97, "HSE06": -2.01}, {"member": "6.5 per nm², or 1 for each (1×1) cell of the unreconstructed face", "note": "The added atoms lie on the surface, and break none of its back bonds.", "r²SCAN+rVV10": -2.2, "RPBE": -1.63, "rev-vdW-DF2": -1.94, "HSE06": -1.99}, {"member": "8.2 per nm², or 5/4 for each (1×1) cell of the unreconstructed face", "note": "Back bonds broken in the cell: 10. Added atoms that lie beneath a neighbour: 0. Atoms other than H, N, O, S and halogens that lie over 1.2 Å from the starting places that they best match: 2 Ge (up to 4.1 Å) and 2 Si (up to 3.0 Å; 1 lifted by over 1.5 Å, and at most 2.9). New bonds among the surface's own atoms: 4 Ge–Ge, 2 Si–Si and 2 Ge–Si.", "r²SCAN+rVV10": -1.92, "RPBE": -1.35, "rev-vdW-DF2": -1.71, "HSE06": -1.67}, {"member": "9.8 per nm², or 3/2 for each (1×1) cell of the unreconstructed face", "note": "Back bonds broken in the cell: 12. Added atoms that lie beneath a neighbour: 0. Atoms other than H, N, O, S and halogens that lie over 1.2 Å from the starting places that they best match: 2 Ge (up to 4.1 Å) and 4 Si (up to 5.5 Å; 2 lifted by over 1.5 Å, and at most 4.7). New bonds among the surface's own atoms: 5 Ge–Ge, 2 Si–Si and 2 Ge–Si.", "r²SCAN+rVV10": -1.8, "RPBE": -1.28, "rev-vdW-DF2": -1.62, "HSE06": -1.56}, {"member": "13.1 per nm², or 2 for each (1×1) cell of the unreconstructed face", "note": "Back bonds broken in the cell: 9. Added atoms that lie beneath a neighbour: 0. Atoms other than H, N, O, S and halogens that lie over 1.2 Å from the starting places that they best match: 3 Ge (up to 4.6 Å) and 3 Si (up to 6.2 Å; 2 lifted by over 1.5 Å, and at most 4.5). New bonds among the surface's own atoms: 3 Ge–Ge, 1 Ge–Si and 1 Si–Si.", "r²SCAN+rVV10": -1.65, "RPBE": -1.11, "rev-vdW-DF2": -1.48, "HSE06": -1.4}], "agreement": {"margin": 0.03, "all methods": {"on_each_member's_sign": {"agree": 7, "disagree": 0}, "on_each_pair's_order": {"agree": 18, "disagree": 0, "too_close_to_tell": 3}}, "RPBE against r²SCAN+rVV10": {"on_each_member's_sign": {"agree": 7, "disagree": 0}, "on_each_pair's_order": {"agree": 18, "disagree": 0, "too_close_to_tell": 3}, "mean_difference": 0.526, "mean_absolute_difference_as_percent_of_the_mean_size": 25.8, "mean_absolute_difference_in_changes_between_members_as_percent_of_their_mean_size": 16.0}, "rev-vdW-DF2 against r²SCAN+rVV10": {"on_each_member's_sign": {"agree": 7, "disagree": 0}, "on_each_pair's_order": {"agree": 18, "disagree": 0, "too_close_to_tell": 3}, "mean_difference": 0.214, "mean_absolute_difference_as_percent_of_the_mean_size": 10.5, "mean_absolute_difference_in_changes_between_members_as_percent_of_their_mean_size": 13.6}, "HSE06 against r²SCAN+rVV10": {"on_each_member's_sign": {"agree": 7, "disagree": 0}, "on_each_pair's_order": {"agree": 18, "disagree": 0, "too_close_to_tell": 3}, "mean_difference": 0.22, "mean_absolute_difference_as_percent_of_the_mean_size": 10.8, "mean_absolute_difference_in_changes_between_members_as_percent_of_their_mean_size": 10.9}}}, {"quantity": "the rise of the vacuum level over the slab's inside, in eV", "methods_and_checks": [{"for": ["1.6 per nm², or 1/4 for each (1×1) cell of the unreconstructed face", "3.3 per nm², or 1/2 for each (1×1) cell of the unreconstructed face", "4.9 per nm², or 3/4 for each (1×1) cell of the unreconstructed face", "6.5 per nm², or 1 for each (1×1) cell of the unreconstructed face"], "about": "r²SCAN+rVV10, on the lowest structures that a search on learned potentials and DFT's relaxations found. A mean or a change counts from the starting surface. RPBE, rev-vdW-DF2 and HSE06 are single points on the r²SCAN+rVV10 structures and lattice, and of those only rev-vdW-DF2 has dispersion. The cell keeps the untreated lattice, so a modified layer can be strained. Energies have no zero-point, thermal or spin–orbit terms, and none is a barrier. Against measurements, r²SCAN+rVV10 overbound atoms on metals by a mean 12% of their bonds (28% for halogens), where RPBE erred by 5%, and its shifts of levels were off by 38%. Both missed our marks. No binding energy was checked on a semiconductor."}, {"for": ["8.2 per nm², or 5/4 for each (1×1) cell of the unreconstructed face", "9.8 per nm², or 3/2 for each (1×1) cell of the unreconstructed face", "13.1 per nm², or 2 for each (1×1) cell of the unreconstructed face"], "about": "r²SCAN+rVV10, on the lowest structures that a search on learned potentials and DFT's relaxations found. A mean or a change counts from the starting surface. RPBE, rev-vdW-DF2 and HSE06 are single points on the r²SCAN+rVV10 structures and lattice, and of those only rev-vdW-DF2 has dispersion. The cell keeps the untreated lattice, so a modified layer can be strained. Energies have no zero-point, thermal or spin–orbit terms, and none is a barrier. Against measurements, r²SCAN+rVV10 overbound atoms on metals by a mean 12% of their bonds (28% for halogens), where RPBE erred by 5%, and its shifts of levels were off by 38%. Both missed our marks. No binding energy was checked on a semiconductor. A rebuilt layer's shift of levels depends on the structure that its search ended in, which all the methods share. In 76 such layers a second search moved it by a mean 22% (0.24 eV) in r²SCAN+rVV10, and by up to 2 eV, with a change of sign. It moved 78 plain overlayers' shifts by a mean 4%, and seven of those by 0.05 to 0.5 eV."}], "members": [{"member": "1.6 per nm², or 1/4 for each (1×1) cell of the unreconstructed face", "r²SCAN+rVV10": 0.34, "RPBE": 0.34, "rev-vdW-DF2": 0.35, "HSE06": 0.38}, {"member": "3.3 per nm², or 1/2 for each (1×1) cell of the unreconstructed face", "r²SCAN+rVV10": 0.54, "RPBE": 0.55, "rev-vdW-DF2": 0.56, "HSE06": 0.6}, {"member": "4.9 per nm², or 3/4 for each (1×1) cell of the unreconstructed face", "r²SCAN+rVV10": 0.67, "RPBE": 0.69, "rev-vdW-DF2": 0.7, "HSE06": 0.76}, {"member": "6.5 per nm², or 1 for each (1×1) cell of the unreconstructed face", "r²SCAN+rVV10": 0.75, "RPBE": 0.77, "rev-vdW-DF2": 0.78, "HSE06": 0.87}, {"member": "8.2 per nm², or 5/4 for each (1×1) cell of the unreconstructed face", "r²SCAN+rVV10": 0.59, "RPBE": 0.61, "rev-vdW-DF2": 0.63, "HSE06": 0.71}, {"member": "9.8 per nm², or 3/2 for each (1×1) cell of the unreconstructed face", "r²SCAN+rVV10": 0.38, "RPBE": 0.42, "rev-vdW-DF2": 0.44, "HSE06": 0.47}, {"member": "13.1 per nm², or 2 for each (1×1) cell of the unreconstructed face", "r²SCAN+rVV10": 0.7, "RPBE": 0.72, "rev-vdW-DF2": 0.74, "HSE06": 0.83}], "agreement": {"margin": 0.03, "all methods": {"on_each_member's_sign": {"agree": 7, "disagree": 0}, "on_each_pair's_order": {"agree": 20, "disagree": 0, "too_close_to_tell": 1}}, "RPBE against r²SCAN+rVV10": {"on_each_member's_sign": {"agree": 7, "disagree": 0}, "on_each_pair's_order": {"agree": 20, "disagree": 0, "too_close_to_tell": 1}, "mean_difference": 0.0186, "mean_absolute_difference_as_percent_of_the_mean_size": 3.3, "mean_absolute_difference_in_changes_between_members_as_percent_of_their_mean_size": 7.0}, "rev-vdW-DF2 against r²SCAN+rVV10": {"on_each_member's_sign": {"agree": 7, "disagree": 0}, "on_each_pair's_order": {"agree": 20, "disagree": 0, "too_close_to_tell": 1}, "mean_difference": 0.0329, "mean_absolute_difference_as_percent_of_the_mean_size": 5.8, "mean_absolute_difference_in_changes_between_members_as_percent_of_their_mean_size": 10.0}, "HSE06 against r²SCAN+rVV10": {"on_each_member's_sign": {"agree": 7, "disagree": 0}, "on_each_pair's_order": {"agree": 20, "disagree": 0, "too_close_to_tell": 1}, "mean_difference": 0.0929, "mean_absolute_difference_as_percent_of_the_mean_size": 16.4, "mean_absolute_difference_in_changes_between_members_as_percent_of_their_mean_size": 21.0}}}, {"quantity": "the energy to take off SiBr(g), in eV", "methods_and_checks": ["r²SCAN+rVV10. Each value is one local removal from the lowest structure that a search found, with ligands from within 5 Å. What stays behind was only relaxed, so a value is an upper bound, and can jump by several eV between members with the atom that was within reach and how well its hole heals. All the methods share those structures, so their agreement doesn't make such a jump a trend in etching. None has been checked against a measurement. RPBE, rev-vdW-DF2 and HSE06 are single points on the r²SCAN+rVV10 structures and lattice, and of those only rev-vdW-DF2 has dispersion. The cell keeps the untreated lattice, so a modified layer can be strained. Energies have no zero-point, thermal or spin–orbit terms, and none is a barrier."], "members": [{"member": "1.6 per nm², or 1/4 for each (1×1) cell of the unreconstructed face", "note": "Bonds cut: 2 Ge–Si and 1 Si–Si. It had 1 of its 1 ligand already.", "r²SCAN+rVV10": 5.07, "RPBE": 3.94, "rev-vdW-DF2": 4.52, "HSE06": 4.77}, {"member": "3.3 per nm², or 1/2 for each (1×1) cell of the unreconstructed face", "note": "Bonds cut: 2 Ge–Si and 1 Si–Si. It had 1 of its 1 ligand already.", "r²SCAN+rVV10": 4.87, "RPBE": 3.87, "rev-vdW-DF2": 4.49, "HSE06": 4.57}, {"member": "4.9 per nm², or 3/4 for each (1×1) cell of the unreconstructed face", "note": "Bonds cut: 3 Ge–Si. It had 1 of its 1 ligand already. Its own record lists a doubt.", "r²SCAN+rVV10": 4.95, "RPBE": 3.56, "rev-vdW-DF2": 4.29, "HSE06": 4.57}, {"member": "6.5 per nm², or 1 for each (1×1) cell of the unreconstructed face", "note": "Bonds cut: 3 Ge–Si. It had 1 of its 1 ligand already. With the rest in its lowest known form it would be 5.05 eV in r²SCAN+rVV10.", "r²SCAN+rVV10": 5.53, "RPBE": 4.0, "rev-vdW-DF2": 4.81, "HSE06": 5.19}], "agreement": {"margin": 0.03, "all methods": {"on_each_member's_sign": {"agree": 4, "disagree": 0}, "on_each_pair's_order": {"agree": 4, "disagree": 1, "too_close_to_tell": 1}}, "RPBE against r²SCAN+rVV10": {"on_each_member's_sign": {"agree": 4, "disagree": 0}, "on_each_pair's_order": {"agree": 5, "disagree": 1}, "mean_difference": -1.26, "mean_absolute_difference_as_percent_of_the_mean_size": 24.7, "mean_absolute_difference_in_changes_between_members_as_percent_of_their_mean_size": 88.1}, "rev-vdW-DF2 against r²SCAN+rVV10": {"on_each_member's_sign": {"agree": 4, "disagree": 0}, "on_each_pair's_order": {"agree": 4, "disagree": 1, "too_close_to_tell": 1}, "mean_difference": -0.578, "mean_absolute_difference_as_percent_of_the_mean_size": 11.3, "mean_absolute_difference_in_changes_between_members_as_percent_of_their_mean_size": 53.8}, "HSE06 against r²SCAN+rVV10": {"on_each_member's_sign": {"agree": 4, "disagree": 0}, "on_each_pair's_order": {"agree": 5, "disagree": 0, "too_close_to_tell": 1}, "mean_difference": -0.33, "mean_absolute_difference_as_percent_of_the_mean_size": 6.5, "mean_absolute_difference_in_changes_between_members_as_percent_of_their_mean_size": 13.3}}}, {"quantity": "the mean energy of 1/2 Br₂(g) → Br(surface), with the RPA, in eV", "methods_and_checks": ["r²SCAN+rVV10, as for the other mean energy. The RPA is exact exchange and the random-phase approximation's correlation on PBEsol's orbitals, in the DFT code, as single points without spin on the r²SCAN+rVV10 structures, and rSE adds renormalised single excitations. The slabs have one shifted k-point, or 2×2 where that needed a large correction, and 10 Å or more of vacuum, and the response a cutoff of 200 eV, with the DFT code's own corrections for the mesh and that cutoff. A 2×2 mesh moved three such energies by at most 2%, and six with large corrections by 1 to 22% (about 0.02 eV at most). 400 eV moved three on Si(100) by about 1%. These values haven't been checked against measurements."], "members": [{"member": "1.6 per nm², or 1/4 for each (1×1) cell of the unreconstructed face", "r²SCAN+rVV10": -2.21, "RPA": -2.09, "RPA+rSE": -2.14}, {"member": "3.3 per nm², or 1/2 for each (1×1) cell of the unreconstructed face", "r²SCAN+rVV10": -2.26, "RPA": -2.12, "RPA+rSE": -2.19}, {"member": "4.9 per nm², or 3/4 for each (1×1) cell of the unreconstructed face", "r²SCAN+rVV10": -2.21, "RPA": -2.08, "RPA+rSE": -2.15}, {"member": "6.5 per nm², or 1 for each (1×1) cell of the unreconstructed face", "r²SCAN+rVV10": -2.2, "RPA": -2.08, "RPA+rSE": -2.15}, {"member": "8.2 per nm², or 5/4 for each (1×1) cell of the unreconstructed face", "r²SCAN+rVV10": -1.92, "RPA": -1.78, "RPA+rSE": -1.87}, {"member": "9.8 per nm², or 3/2 for each (1×1) cell of the unreconstructed face", "r²SCAN+rVV10": -1.8, "RPA": -1.67, "RPA+rSE": -1.75}, {"member": "13.1 per nm², or 2 for each (1×1) cell of the unreconstructed face", "r²SCAN+rVV10": -1.65, "RPA": -1.52, "RPA+rSE": -1.61}], "agreement": {"margin": 0.03, "all methods": {"on_each_member's_sign": {"agree": 7, "disagree": 0}, "on_each_pair's_order": {"agree": 17, "disagree": 0, "too_close_to_tell": 4}}, "RPA against r²SCAN+rVV10": {"on_each_member's_sign": {"agree": 7, "disagree": 0}, "on_each_pair's_order": {"agree": 17, "disagree": 0, "too_close_to_tell": 4}, "mean_difference": 0.13, "mean_absolute_difference_as_percent_of_the_mean_size": 6.4, "mean_absolute_difference_in_changes_between_members_as_percent_of_their_mean_size": 3.4}, "RPA+rSE against r²SCAN+rVV10": {"on_each_member's_sign": {"agree": 7, "disagree": 0}, "on_each_pair's_order": {"agree": 18, "disagree": 0, "too_close_to_tell": 3}, "mean_difference": 0.0557, "mean_absolute_difference_as_percent_of_the_mean_size": 2.7, "mean_absolute_difference_in_changes_between_members_as_percent_of_their_mean_size": 4.8}}}, {"quantity": "the energy to take off GeBr₄(g), in eV", "methods_and_checks": ["r²SCAN+rVV10. Each value is one local removal from the lowest structure that a search found, with ligands from within 5 Å. What stays behind was only relaxed, so a value is an upper bound, and can jump by several eV between members with the atom that was within reach and how well its hole heals. All the methods share those structures, so their agreement doesn't make such a jump a trend in etching. None has been checked against a measurement. RPBE, rev-vdW-DF2 and HSE06 are single points on the r²SCAN+rVV10 structures and lattice, and of those only rev-vdW-DF2 has dispersion. The cell keeps the untreated lattice, so a modified layer can be strained. Energies have no zero-point, thermal or spin–orbit terms, and none is a barrier."], "members": [{"member": "3.3 per nm², or 1/2 for each (1×1) cell of the unreconstructed face", "note": "Bonds cut: 1 Ge–Ge, 2 Ge–Si and 4 Si–Br. It had none of its 4 ligands, and took 4 from other atoms. With the rest in its lowest known form it would be 6.28 eV in r²SCAN+rVV10.", "r²SCAN+rVV10": 6.62, "RPBE": 4.94, "rev-vdW-DF2": 6.01, "HSE06": 6.07}, {"member": "4.9 per nm², or 3/4 for each (1×1) cell of the unreconstructed face", "note": "Bonds cut: 2 Ge–Ge, 1 Ge–Si and 3 Si–Br. It had 1 of its 4 ligands, and took 3 from other atoms.", "r²SCAN+rVV10": 6.53, "RPBE": 4.63, "rev-vdW-DF2": 5.74, "HSE06": 5.89}, {"member": "6.5 per nm², or 1 for each (1×1) cell of the unreconstructed face", "note": "Bonds cut: 2 Ge–Ge, 1 Ge–Si and 3 Si–Br. It had 1 of its 4 ligands, and took 3 from other atoms. With the rest in its lowest known form it would be 5.58 eV in r²SCAN+rVV10.", "r²SCAN+rVV10": 6.9, "RPBE": 4.57, "rev-vdW-DF2": 6.01, "HSE06": 6.04}, {"member": "8.2 per nm², or 5/4 for each (1×1) cell of the unreconstructed face", "note": "Bonds cut: 2 Ge–Ge, 2 Ge–Si, 4 Si–Br and 1 Ge–Br. It had none of its 4 ligands, and took 4 from other atoms.", "r²SCAN+rVV10": 2.88, "RPBE": 0.81, "rev-vdW-DF2": 2.58, "HSE06": 1.97}, {"member": "9.8 per nm², or 3/2 for each (1×1) cell of the unreconstructed face", "note": "Bonds cut: 2 Ge–Ge, 2 Ge–Si and 4 Si–Br. It had none of its 4 ligands, and took 4 from other atoms. With the rest in its lowest known form it would be 2.45 eV in r²SCAN+rVV10.", "r²SCAN+rVV10": 3.34, "RPBE": 1.5, "rev-vdW-DF2": 3.19, "HSE06": 2.49}, {"member": "13.1 per nm², or 2 for each (1×1) cell of the unreconstructed face", "note": "Bonds cut: 1 Ge–Ge, 1 Ge–Si and 2 Si–Br. It had 2 of its 4 ligands, and took 2 from other atoms. With the rest in its lowest known form it would be 2.21 eV in r²SCAN+rVV10.", "r²SCAN+rVV10": 2.38, "RPBE": 0.38, "rev-vdW-DF2": 2.39, "HSE06": 1.33}], "agreement": {"margin": 0.03, "all methods": {"on_each_member's_sign": {"agree": 6, "disagree": 0}, "on_each_pair's_order": {"agree": 13, "disagree": 2}}, "RPBE against r²SCAN+rVV10": {"on_each_member's_sign": {"agree": 6, "disagree": 0}, "on_each_pair's_order": {"agree": 13, "disagree": 2}, "mean_difference": -1.97, "mean_absolute_difference_as_percent_of_the_mean_size": 41.3, "mean_absolute_difference_in_changes_between_members_as_percent_of_their_mean_size": 10.9}, "rev-vdW-DF2 against r²SCAN+rVV10": {"on_each_member's_sign": {"agree": 6, "disagree": 0}, "on_each_pair's_order": {"agree": 14, "disagree": 0, "too_close_to_tell": 1}, "mean_difference": -0.455, "mean_absolute_difference_as_percent_of_the_mean_size": 9.6, "mean_absolute_difference_in_changes_between_members_as_percent_of_their_mean_size": 18.2}, "HSE06 against r²SCAN+rVV10": {"on_each_member's_sign": {"agree": 6, "disagree": 0}, "on_each_pair's_order": {"agree": 14, "disagree": 0, "too_close_to_tell": 1}, "mean_difference": -0.81, "mean_absolute_difference_as_percent_of_the_mean_size": 17.0, "mean_absolute_difference_in_changes_between_members_as_percent_of_their_mean_size": 9.0}}}, {"quantity": "the energy to take off GeBr(g), in eV", "methods_and_checks": ["r²SCAN+rVV10. Each value is one local removal from the lowest structure that a search found, with ligands from within 5 Å. What stays behind was only relaxed, so a value is an upper bound, and can jump by several eV between members with the atom that was within reach and how well its hole heals. All the methods share those structures, so their agreement doesn't make such a jump a trend in etching. None has been checked against a measurement. RPBE, rev-vdW-DF2 and HSE06 are single points on the r²SCAN+rVV10 structures and lattice, and of those only rev-vdW-DF2 has dispersion. The cell keeps the untreated lattice, so a modified layer can be strained. Energies have no zero-point, thermal or spin–orbit terms, and none is a barrier."], "members": [{"member": "4.9 per nm², or 3/4 for each (1×1) cell of the unreconstructed face", "note": "Bonds cut: 3 Ge–Si, 1 Ge–Ge and 1 Si–Br. It had none of its 1 ligand, and took 1 from other atoms. With the rest in its lowest known form it would be 4.37 eV in r²SCAN+rVV10. Its own record lists a doubt.", "r²SCAN+rVV10": 4.63, "RPBE": 3.12, "rev-vdW-DF2": 3.93, "HSE06": 4.2}, {"member": "6.5 per nm², or 1 for each (1×1) cell of the unreconstructed face", "note": "Bonds cut: 3 Ge–Si. It had 1 of its 1 ligand already.", "r²SCAN+rVV10": 4.72, "RPBE": 3.13, "rev-vdW-DF2": 4.01, "HSE06": 4.38}, {"member": "8.2 per nm², or 5/4 for each (1×1) cell of the unreconstructed face", "note": "Bonds cut: 2 Ge–Ge, 1 Ge–Si and 1 Si–Br. It had 1 of its 1 ligand already. With the rest in its lowest known form it would be 3.69 eV in r²SCAN+rVV10, by a run with a doubt.", "r²SCAN+rVV10": 4.42, "RPBE": 2.98, "rev-vdW-DF2": 4.2, "HSE06": 3.92}, {"member": "9.8 per nm², or 3/2 for each (1×1) cell of the unreconstructed face", "note": "Bonds cut: 2 Ge–Ge, 2 Ge–Si and 1 Si–Br. It had none of its 1 ligand, and took 1 from other atoms.", "r²SCAN+rVV10": 3.15, "RPBE": 1.77, "rev-vdW-DF2": 2.8, "HSE06": 2.62}], "agreement": {"margin": 0.03, "all methods": {"on_each_member's_sign": {"agree": 4, "disagree": 0}, "on_each_pair's_order": {"agree": 3, "disagree": 2, "too_close_to_tell": 1}}, "RPBE against r²SCAN+rVV10": {"on_each_member's_sign": {"agree": 4, "disagree": 0}, "on_each_pair's_order": {"agree": 5, "disagree": 0, "too_close_to_tell": 1}, "mean_difference": -1.48, "mean_absolute_difference_as_percent_of_the_mean_size": 35.0, "mean_absolute_difference_in_changes_between_members_as_percent_of_their_mean_size": 14.2}, "rev-vdW-DF2 against r²SCAN+rVV10": {"on_each_member's_sign": {"agree": 4, "disagree": 0}, "on_each_pair's_order": {"agree": 4, "disagree": 2}, "mean_difference": -0.495, "mean_absolute_difference_as_percent_of_the_mean_size": 11.7, "mean_absolute_difference_in_changes_between_members_as_percent_of_their_mean_size": 37.0}, "HSE06 against r²SCAN+rVV10": {"on_each_member's_sign": {"agree": 4, "disagree": 0}, "on_each_pair's_order": {"agree": 6, "disagree": 0}, "mean_difference": -0.45, "mean_absolute_difference_as_percent_of_the_mean_size": 10.6, "mean_absolute_difference_in_changes_between_members_as_percent_of_their_mean_size": 13.0}}}, {"quantity": "the energy to take off SiBr₄(g), in eV", "methods_and_checks": ["r²SCAN+rVV10. Each value is one local removal from the lowest structure that a search found, with ligands from within 5 Å. What stays behind was only relaxed, so a value is an upper bound, and can jump by several eV between members with the atom that was within reach and how well its hole heals. All the methods share those structures, so their agreement doesn't make such a jump a trend in etching. None has been checked against a measurement. RPBE, rev-vdW-DF2 and HSE06 are single points on the r²SCAN+rVV10 structures and lattice, and of those only rev-vdW-DF2 has dispersion. The cell keeps the untreated lattice, so a modified layer can be strained. Energies have no zero-point, thermal or spin–orbit terms, and none is a barrier."], "members": [{"member": "6.5 per nm², or 1 for each (1×1) cell of the unreconstructed face", "note": "Bonds cut: 3 Ge–Si and 3 Ge–Br. It had 1 of its 4 ligands, and took 3 from other atoms.", "r²SCAN+rVV10": 4.16, "RPBE": 1.84, "rev-vdW-DF2": 3.31, "HSE06": 3.35}, {"member": "8.2 per nm², or 5/4 for each (1×1) cell of the unreconstructed face", "note": "Bonds cut: 1 Ge–Si and 1 Ge–Br. It had 3 of its 4 ligands, and took 1 from other atoms.", "r²SCAN+rVV10": 1.59, "RPBE": -0.19, "rev-vdW-DF2": 1.3, "HSE06": 0.72}, {"member": "9.8 per nm², or 3/2 for each (1×1) cell of the unreconstructed face", "note": "Bonds cut: 1 Si–Si and 1 Si–Br. It had 3 of its 4 ligands, and took 1 from other atoms. With the rest in its lowest known form it would be 1.24 eV in r²SCAN+rVV10.", "r²SCAN+rVV10": 1.56, "RPBE": 0.27, "rev-vdW-DF2": 1.46, "HSE06": 0.86}, {"member": "13.1 per nm², or 2 for each (1×1) cell of the unreconstructed face", "note": "Bonds cut: 1 Ge–Si and 1 Ge–Br. It had 3 of its 4 ligands, and took 1 from other atoms.", "r²SCAN+rVV10": 0.53, "RPBE": -1.29, "rev-vdW-DF2": 0.35, "HSE06": -0.5}], "agreement": {"margin": 0.03, "all methods": {"on_each_member's_sign": {"agree": 2, "disagree": 2}, "on_each_pair's_order": {"agree": 5, "disagree": 0, "too_close_to_tell": 1}}, "RPBE against r²SCAN+rVV10": {"on_each_member's_sign": {"agree": 2, "disagree": 2}, "on_each_pair's_order": {"agree": 5, "disagree": 0, "too_close_to_tell": 1}, "mean_difference": -1.8, "mean_absolute_difference_as_percent_of_the_mean_size": 92.0, "mean_absolute_difference_in_changes_between_members_as_percent_of_their_mean_size": 28.7}, "rev-vdW-DF2 against r²SCAN+rVV10": {"on_each_member's_sign": {"agree": 4, "disagree": 0}, "on_each_pair's_order": {"agree": 5, "disagree": 0, "too_close_to_tell": 1}, "mean_difference": -0.355, "mean_absolute_difference_as_percent_of_the_mean_size": 18.1, "mean_absolute_difference_in_changes_between_members_as_percent_of_their_mean_size": 21.6}, "HSE06 against r²SCAN+rVV10": {"on_each_member's_sign": {"agree": 3, "disagree": 1}, "on_each_pair's_order": {"agree": 5, "disagree": 0, "too_close_to_tell": 1}, "mean_difference": -0.853, "mean_absolute_difference_as_percent_of_the_mean_size": 43.5, "mean_absolute_difference_in_changes_between_members_as_percent_of_their_mean_size": 9.6}}}, {"quantity": "the energy to take off SiBr₃(g), in eV", "methods_and_checks": ["r²SCAN+rVV10. Each value is one local removal from the lowest structure that a search found, with ligands from within 5 Å. What stays behind was only relaxed, so a value is an upper bound, and can jump by several eV between members with the atom that was within reach and how well its hole heals. All the methods share those structures, so their agreement doesn't make such a jump a trend in etching. None has been checked against a measurement. RPBE, rev-vdW-DF2 and HSE06 are single points on the r²SCAN+rVV10 structures and lattice, and of those only rev-vdW-DF2 has dispersion. The cell keeps the untreated lattice, so a modified layer can be strained. Energies have no zero-point, thermal or spin–orbit terms, and none is a barrier."], "members": [{"member": "8.2 per nm², or 5/4 for each (1×1) cell of the unreconstructed face", "note": "Bonds cut: 1 Ge–Si. It had 3 of its 3 ligands already.", "r²SCAN+rVV10": 2.25, "RPBE": 0.77, "rev-vdW-DF2": 2.13, "HSE06": 1.6}, {"member": "9.8 per nm², or 3/2 for each (1×1) cell of the unreconstructed face", "note": "Bonds cut: 1 Si–Si. It had 3 of its 3 ligands already. With the rest in its lowest known form it would be 2.02 eV in r²SCAN+rVV10.", "r²SCAN+rVV10": 2.58, "RPBE": 1.46, "rev-vdW-DF2": 2.49, "HSE06": 2.11}, {"member": "13.1 per nm², or 2 for each (1×1) cell of the unreconstructed face", "note": "Bonds cut: 1 Ge–Si. It had 3 of its 3 ligands already.", "r²SCAN+rVV10": 2.38, "RPBE": 0.96, "rev-vdW-DF2": 2.27, "HSE06": 1.7}], "agreement": {"margin": 0.03, "all methods": {"on_each_member's_sign": {"agree": 3, "disagree": 0}, "on_each_pair's_order": {"agree": 3, "disagree": 0}}, "RPBE against r²SCAN+rVV10": {"on_each_member's_sign": {"agree": 3, "disagree": 0}, "on_each_pair's_order": {"agree": 3, "disagree": 0}, "mean_difference": -1.34, "mean_absolute_difference_as_percent_of_the_mean_size": 55.8, "mean_absolute_difference_in_changes_between_members_as_percent_of_their_mean_size": 109.1}, "rev-vdW-DF2 against r²SCAN+rVV10": {"on_each_member's_sign": {"agree": 3, "disagree": 0}, "on_each_pair's_order": {"agree": 3, "disagree": 0}, "mean_difference": -0.107, "mean_absolute_difference_as_percent_of_the_mean_size": 4.4, "mean_absolute_difference_in_changes_between_members_as_percent_of_their_mean_size": 9.1}, "HSE06 against r²SCAN+rVV10": {"on_each_member's_sign": {"agree": 3, "disagree": 0}, "on_each_pair's_order": {"agree": 3, "disagree": 0}, "mean_difference": -0.6, "mean_absolute_difference_as_percent_of_the_mean_size": 25.0, "mean_absolute_difference_in_changes_between_members_as_percent_of_their_mean_size": 63.6}}}]}